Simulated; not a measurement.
{"step": "Hf(NH2)I3* + H* → Hf(NH2)I2* + HI*", "face": "HfN(100)", "about": "Part of a network of reactions for the thermal atomic layer deposition of HfN on itself. The slab was cut from the crystal at rev-vdW-DF2's lattice (a = 4.529 Å), and is 6.9 Å thick, with its lowest 50% of atoms held and Hf and N outermost. In rev-vdW-DF2 it had the lowest surface energy of 6 endings with the film's own formula, of 6 low-index faces that aren't polar, each in its smallest cell. In rev-vdW-DF2's tests of this slab with Cl, CO and an adatom, a finer k-mesh than the energies' moved an energy of adsorption by up to 0.02 eV (1.1%), a wider cell (where the site was the same) by 0.01 eV (0.6%), and more held layers by 0.07 eV (3.0%), where the percentages are of those energies' mean size. Its low work function can bring the program's warning of density in the vacuum, but 7.5 Å more vacuum moved the energies of NH₃, NH₂ and Br by at most 0.001 eV (0.1% of their binding). Vibrations are taken on a rigid slab, so by the reduced mass the stretch of a bond to one of its N, other than H's, can be a quarter or more too low.", "method": "Plane-wave PAW DFT in our DFT code. rev-vdW-DF2 made the structures and vibrations, from starts that learned potentials proposed, and r²SCAN+rVV10, optB88-vdW and RPBE are single points on those structures. optB88-vdW is close kin to rev-vdW-DF2, so their agreement shows little, and RPBE has no dispersion, so it binds large fragments too weakly. A star marks what is adsorbed. Each fragment is alone in its cell on a clean face, where a film that grows is crowded and rough. Energies are electronic, with no zero-point energy unless they say so. The slab is Hf40N40, with its lowest 40 atoms held, in a cell of 1.03 nm² by 25 Å, with a dipole correction. Its k-mesh is 2×2 shifted for structures and 3×3 for energies, which are extrapolated from a Gaussian smearing of 0.2 eV. Each energy had a search for lower electronic states. rev-vdW-DF2's also tested for a magnet, and the other methods have spin only where it found one. Wavenumbers are with the slab held still, so by the reduced mass the stretch of a bond to one of its atoms is too low, by up to about half where that atom is much the lighter. Reactants and products are each at their lowest found, and apart, from runs that aren't among those timed here. Atoms count as bonded within 1.22 times the sum of their covalent radii plus 0.1 Å, and hollows of different stacking aren't told apart.", "search": "The learned potential PET-MAD began 36 scans and 80 guesses with the bonds half made, and refined the lowest. Another learned potential climbed from 32 copies of the lowest tops. DFT tried 3 of the lowest paths, and a lower one may exist. Moves between sites and conformers are taken to be faster than the step. One calculator jumped between all these structures, which is the likely cause of any warning on its trajectory's energy.", "known_errors": ["Against 15 barriers of small molecules on Ru, Rh, Ir and NiAl, derived from measurements (three are those of functionals that match molecular beams, one of them RPBE), the mean absolute error was 0.41 eV (46% of the mean size) in rev-vdW-DF2, 0.50 (55%) in r²SCAN+rVV10, 0.35 (39%) in optB88-vdW and 0.16 (18%) in RPBE. On average rev-vdW-DF2 put the 7 from the gas 0.56 eV (77%) too low, the 5 splittings on the surface 0.29 eV (31%) too low and the 3 recombinations 0.28 eV (22%) too high. In rev-vdW-DF2, 29 differences between them of over 0.2 eV (0.87 on average) were 58% off, and 86% had the right sign. So rev-vdW-DF2 missed our pass mark (0.2 eV and 25%, with differences under 50% off and 85% right in sign). RPBE met it. Trends between faces are barely tested. No measured case had a halogen, a precursor or a large ligand, or was on Mo or a silicide.", "In all 26 whole reactions that were checked against tabulated enthalpies (of metal halides, carbonyls and RuO₄), all four methods put the way from the gaseous precursor to the film too far uphill, by a mean 1.6 to 1.9 eV a molecule (47% to 57% of the mean size). Their spread doesn't show this error, and how it's shared among the steps is unknown.", "A random 162 steps were searched again on PET-MAD alone, about three times as hard and from another seed. In rev-vdW-DF2 its top was over 0.1 eV lower (about 14% of a typical barrier) in 24, and that much higher in 11. Only 10 of the lower ones were converged saddles that lead to the products, and those were at most 0.5 eV lower.", "As a test of the program alone, VASP made r²SCAN+rVV10 single points on the same structures for 1099 steps of smaller fragments without spin. Its barriers differed from our DFT code's by a mean 0.004 eV (0.6% of their mean size), and by at most 0.03."], "outcome": "The top is a saddle that was converged on DFT's forces, with a negative curvature along its mode. DFT relaxations from its two sides gave the structures before and after it. Those could stop at 0.05 eV/Å, so either may be a shelf and no true minimum.", "top_above_the_reactants_eV": {"rev-vdW-DF2": 2.72, "r²SCAN+rVV10": 3.03, "optB88-vdW": 2.79, "RPBE": 2.76, "range": "0.31 eV, 11% of their mean size (0.31 eV without RPBE)"}, "rates": {"about": "By transition-state theory, at kT/h over the highest in free energy of the top and the two sides, with no tunnelling, diffusion or count of equivalent paths. Where two fragments meet, a constant is per site, and is to be multiplied by both coverages. The adsorbate's atoms vibrate harmonically on a rigid slab, with imaginary modes and those under 50 cm⁻¹ raised to that, which understates the entropy of what is loosely bound.", "°C": [200, 300, 400], "forward": {"rev-vdW-DF2_zero_point_change_to_the_top_eV": -0.08, "rev-vdW-DF2_prefactor_over_the_top_at_300_°C_per_s": "2.2e+13", "log10_rate_constant_per_s": {"rev-vdW-DF2": [-14.8, -9.9, -6.4], "r²SCAN+rVV10": [-18.2, -12.6, -8.7], "optB88-vdW": [-15.6, -10.5, -6.9], "RPBE": [-15.3, -10.2, -6.7], "range": [3.4, 2.7, 2.3], "range_without_RPBE": [3.4, 2.7, 2.3]}}}, "in_rev-vdW-DF2": {"apart": {"Hf(NH2)I3*": "Hf to 4 Hf and 1 N; I to 1 Hf (×3); N to 1 Hf", "H*": "H to 1 Hf", "Hf(NH2)I2*": "Hf to 4 Hf and 1 N; I to 1 Hf (×2); N to 1 Hf"}, "along_the_path": {"before": {"eV_against_the_top_on_the_structures_mesh": -2.58, "parting_Hf1–I2_Å": 2.83, "forming_I2–H8_Å": 3.35, "bonded": "Hf to 4 Hf and 1 N; I to 1 Hf (×3); N to 1 Hf; H to 1 Hf"}, "top": {"eV_against_the_top_on_the_structures_mesh": 0.0, "parting_Hf1–I2_Å": 3.76, "forming_I2–H8_Å": 1.94, "bonded": "Hf to 4 Hf and 1 N; I to 2 Hf; I to 1 Hf (×2); N to 1 Hf"}, "after": {"eV_against_the_top_on_the_structures_mesh": -0.05, "parting_Hf1–I2_Å": 4.1, "forming_I2–H8_Å": 1.78, "bonded": "Hf to 4 Hf and 1 N; I to 1 Hf (×3); N to 1 Hf"}}, "at_the_top": {"bonds_to_the_slab_Å": {"Hf1–N(s)": [2.1], "Hf1–Hf(s)": [3.06, 3.1, 3.19, 3.24], "I2–Hf(s)": [3.1, 3.38], "I3–Hf(s)": [2.98], "I4–Hf(s)": [3.01], "N5–Hf(s)": [2.28]}, "own_bonds_Å": {"Hf1–I3": 2.97, "Hf1–I4": 2.86, "Hf1–N5": 2.17, "N5–H6": 1.03, "N5–H7": 1.03, "I2–H8": 1.94}, "bader_charge_e": -0.95, "bader_charges_e": {"Hf1": 1.46, "I2": -0.3, "I3": -0.62, "I4": -0.61, "N5": -1.34, "H6": 0.35, "H7": 0.36, "H8": -0.25}, "work_function_eV": {"clean": 2.87, "with_it": 3.81}, "d_band_centre_of_the_bonded_atoms_when_clean_eV": 1.44, "largest_move_of_a_slab_atom_Å": 0.15, "wavenumbers_cm-1": "278i 30 32 43 49 60 67 83 85 114 118 140 171 189 340 364 474 520 653 665 857 1468 3323 3407", "structure_Å": "Hf1 0.00 0.00 2.13; I2 -2.78 -2.45 2.77; I3 1.22 2.58 2.94; I4 2.37 -1.38 2.95; N5 -1.90 1.04 2.28; H6 -1.90 1.96 2.74; H7 -2.67 0.49 2.67; H8 -4.51 -3.27 3.10; Hf(s) -0.93 -1.98 -0.02; Hf(s) 1.15 2.15 -0.01; Hf(s) -1.96 1.13 0.00; Hf(s) 2.17 -0.95 -0.02; N(s) 0.10 0.09 0.03; Hf(s) -3.94 -2.94 -0.06"}}, "notes": ["HI* has no energy, as it relaxed to H* + I*."], "doubts": ["Some of these results are doubtful; see the notes after them."], "notes_on_the_results": {"doubts": ["No minimum was found for HI on this face, so the barrier leaves out the products. With HI as a gas they lie 3.56 eV above the reactants in rev-vdW-DF2, and 0.84 eV above this top, so freeing it takes at least that much more."]}, "run_times": ["a search for a fragment's poses with the learned potential PET-MAD (87 atoms): 671 s on 16 vCPUs (Intel Xeon).", "a search for a step's saddles with the learned potential PET-MAD (88 atoms): 2,132 s on 16 vCPUs (Intel Xeon).", "rev-vdW-DF2 search for a saddle and its ends in our DFT code, with the learned potential PET-MAD choosing the steps, 2 runs (88 atoms): 563 to 1,963 s each on 16 vCPUs (AMD EPYC, Intel Xeon).", "rev-vdW-DF2 relaxation of a slab in our DFT code (80 atoms): 41 s on 16 vCPUs (AMD EPYC).", "rev-vdW-DF2 single point on a slab in our DFT code, with a search for lower electronic states, 3 runs (80 to 88 atoms): 50 to 867 s each on 16 vCPUs (AMD EPYC, Intel Xeon).", "r²SCAN+rVV10 single point on a slab in our DFT code, with a search for lower electronic states, 2 runs (80 to 88 atoms): 185 to 258 s each on 16 vCPUs (AMD EPYC).", "optB88-vdW single point on a slab in our DFT code, with a search for lower electronic states, 2 runs (80 to 88 atoms): 68 to 263 s each on 16 vCPUs (AMD EPYC, Intel Xeon).", "RPBE single point on a slab in our DFT code, with a search for lower electronic states, 2 runs (80 to 88 atoms): 60 to 204 s each on 16 vCPUs (AMD EPYC, Intel Xeon).", "searches for saddles and their ends with a learned potential, and not DFT (88 atoms): 37 s on one shared H100.", "rev-vdW-DF2 force constants of an adsorbate by finite differences in our DFT code, 2 runs (88 atoms): 425 to 1,598 s each on 16 vCPUs (AMD EPYC, Intel Xeon)."]}